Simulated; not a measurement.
{"formula": "Y3.75Zr1.25Ge3", "space_group": "P6_3/mcm", "property": "random alloy", "of": {"alloy": "(Y1-xZrx)5Ge3", "x": 0.25}, "method": {"name": "r²SCAN on a special quasirandom cell of 64 atoms, at 0 K and without the entropy of mixing", "program": "The DFT code, and icet 4.0 for the arrangement", "known_error": "We have no test on such alloys, and in our tests on eight alloys of two metals, the mixing energy missed the measured or fitted one by 17 meV per atom on average, and by 48 in Cu–Au."}, "notes": ["In our tests on metals, r²SCAN made strong magnets' moments 14% too large on average, and gave moments to many that have no magnetic order, which can also shift a mixing energy.", "Zr is spread evenly over 2 kinds of site, though real atoms may prefer one.", "The formation energy is relative to hcp Y (ferromagnetic in r²SCAN, unlike the real metal; the moments lower that metal by about 40 meV per Y atom), ω-Zr (lower in r²SCAN than its usual form) and diamond Ge."], "caution": "Some of these results are doubtful; see the notes after them.", "structure": {"cell": {"a": 8.394, "c": 6.207}, "sites": [[{"Y": 0.75, "Zr": 0.25}, "4d", "1/3", "2/3", 0], [{"Y": 0.75, "Zr": 0.25}, "6g", 0.2462, 0, 0.25], ["Ge", "6g", 0.6096, 0, 0.25]], "relaxed_in": "r²SCAN", "starting_structure": "one between the relaxed Y5Ge3 and Zr5Ge3, both begun in the structure of Y5Ge3, which is a calculated one from the Materials Project"}, "values": {"mixing_energy_meV_per_atom": 58.6, "interaction_parameter_eV_per_shared_site": 0.5, "formation_energy_eV_per_atom": -0.855, "net_spin_moment_μB_per_atom": 0.07, "mean_sizes_of_spin_moments_in_atomic_spheres_μB": {"Zr": 0.18}, "density_g_per_cm3": 5.83, "volume_Å3_per_atom": 23.67, "volume_above_vegards_law_percent": -0.4}, "ground_state": {"method": "r²SCAN", "program": "dft", "energy_above_hull_meV_per_atom": 59}, "notes_on_the_results": {"notes": ["The mixing energy takes the end members on the cell's own k-points, and would be 58.5 meV per atom with them on their usual meshes. In our tests on small cells of metals, the k-points left errors of up to 4 meV per atom in the mixing energy.", "Neither end member was found to have moments, and the cell was started with parallel spins on Zr. Another cell, which was started without spin, gave a mixing energy of 60.5 meV per atom, at x = 0.25. No other start was tried, so a lower state may exist.", "The structure is the supercell's average, in Y5Ge3's symmetry, and the atoms lie up to 0.21 Å from its sites. A learned potential took the relaxation's first steps, and DFT finished it."]}, "run_times": {"this_property": ["r²SCAN single point, 11 runs: from 9 s (16 atoms, 150 k-points, light settings) to 6.8 min (32 atoms, 75 k-points, spin-polarised, light settings) on 4 vCPUs, summing to 13 min.", "r²SCAN relaxation (16 atoms, 150 k-points, 4 steps): 14 s on 4 vCPUs (AMD EPYC 9R45).", "r²SCAN single point with band energies (16 atoms, 150 k-points, bands at 68 k-points): 26 s on 4 vCPUs (Intel Xeon 6975P-C).", "The learned potential PET-MAD, first guess at the structure, which DFT may not use (16 atoms): 13 s on 4 vCPUs (AMD EPYC).", "r²SCAN single point, 7 runs (16 atoms): from 17 s (175 k-points, spin-polarised, light settings) to 1.9 min (288 k-points) on 4 vCPUs (AMD EPYC), summing to 5.2 min.", "r²SCAN single point, 2 runs (64 atoms, 72 k-points): 3.8 min and 16 min (spin-polarised) on 16 vCPUs (AMD EPYC).", "r²SCAN relaxation, 4 runs: from 10 s (16 atoms, 175 k-points, 5 steps) to 18 min (64 atoms, 36 k-points, spin-polarised, 5 steps) on 16 vCPUs (AMD EPYC), summing to 22 min.", "r²SCAN single point with band energies (16 atoms, 175 k-points, bands at 78 k-points): 11 s on 16 vCPUs (AMD EPYC).", "The learned potential PET-OMat, relaxations of the shaken end members, with the choice of their supercell (64 atoms): 24 s on 4 vCPUs (AMD EPYC).", "icet and the learned potential PET-OMat, search for a special quasirandom structure, and its relaxation to start DFT from (64 atoms): 31 s on 4 vCPUs (AMD EPYC).", "Together these used 13 vCPU-hours.", "Its runs, timed or not, include those on its pure end members."]}}